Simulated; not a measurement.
{"formula": "Sn3TeSeS", "space_group": "P2_1/m", "property": "Mössbauer parameters", "of": {"nucleus": "119Sn"}, "method": {"name": "r²SCAN+rVV10", "program": "dft", "known_error": "In our tests its isomer shifts missed 27 measured ones by 0.12 mm/s on average, and its splittings were typically a quarter off, and too large for tin(II)."}, "notes": ["The parameters are for atoms at rest. Velocities are for the γ ray of 23.87 keV. The splitting has the sign of eQVzz, for the excited level's tabulated quadrupole moment Q of −132 mb (Stone, IAEA, INDC(NDS)-0833, 2021). A site's number counts its element's sites in the structure's order.", "The isomer shift is against CaSnO₃ or SnO₂, from the density at the nucleus by a straight line that is fitted to the measured shifts of 27 sites. How well it ranks similar crystals hasn't been tested.", "Spin–orbit coupling is left out, which can move the gradients at and beside Sn and Te. In our tests it moved some heavy elements' by next to nothing, and Bi's in Bi₂Se₃ by over half."], "caution": "The crystal's structure or ground state is in some doubt; see the notes after the results.", "values": {"sites": {"Sn1": {"isomer_shift_mm_per_s": 3.22, "quadrupole_splitting_mm_per_s": 0.84, "Vzz_1e21_V_per_m2": -10.0, "asymmetry": 0.24, "Vzz_axis": "at 51° to its shortest bond (to Se)"}, "Sn2": {"isomer_shift_mm_per_s": 3.38, "quadrupole_splitting_mm_per_s": 1.09, "Vzz_1e21_V_per_m2": -13.0, "asymmetry": 0.26, "Vzz_axis": "at 21° to its shortest bond (to S)"}, "Sn3": {"isomer_shift_mm_per_s": 3.27, "quadrupole_splitting_mm_per_s": 0.82, "Vzz_1e21_V_per_m2": -9.54, "asymmetry": 0.51, "Vzz_axis": "at 50° to its shortest bond (to S)"}}, "mean_isomer_shift_mm_per_s": 3.29}, "structure": {"cell": {"a": 8.571, "b": 4.185, "c": 9.903, "beta": 106.61}, "sites": [["Sn", "2e", 0.0357, 0.25, 0.2821], ["Sn", "2e", 0.2833, 0.25, 0.9641], ["Sn", "2e", 0.5888, 0.25, 0.4051], ["Te", "2e", 0.7488, 0.25, 0.7776], ["Se", "2e", 0.1882, 0.25, 0.5662], ["S", "2e", 0.5789, 0.25, 0.137]], "relaxed_in": "r²SCAN+rVV10", "starting_structure": "a calculated one from the Alexandria database"}, "ground_state": {"method": "r²SCAN+rVV10", "program": "dft", "energy_above_hull_meV_per_atom": 41, "magnetic_order": "none"}, "notes_on_the_results": {"notes": ["By Löwdin's projections, Sn1's valence shell holds 1.80 s and 1.95 p electrons, of which the p orbital along the axis of Vzz holds 0.74 electrons, and the two across it 0.60 each on average; Sn2's valence shell holds 1.82 s and 1.79 p electrons, of which the p orbital along the axis of Vzz holds 0.68 electrons, and the two across it 0.56 each on average; Sn3's valence shell holds 1.78 s and 1.87 p electrons, of which the p orbital along the axis of Vzz holds 0.70 electrons, and the two across it 0.59 each on average. These counts move charge from anions to cations, so they compare only between sites with like neighbours, and to about 0.03 electron. In our tests an imbalance of under 0.2 electron followed the gradient poorly. In a few test crystals an s electron was worth about +3.6 mm/s of shift, and a p electron −0.4.", "The remaining notes are on the crystal's structure and ground state.", "In r²SCAN+rVV10, a gap as narrow as this crystal's is often half the real one, or less."]}, "run_times": {"this_property": ["r²SCAN+rVV10 single point with electric field gradients (12 atoms, 120 k-points): 13 s on 16 vCPUs (AMD EPYC).", "r²SCAN+rVV10 single point (12 atoms, 120 k-points): 11 s on 16 vCPUs (AMD EPYC).", "Together these used 6.4 vCPU-minutes."]}}